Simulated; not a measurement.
{"formula": "Ca2MnSbO6", "space_group": "P2_1/m", "property": "barrier to an ion's migration", "of": {"ion": "Ca", "charge": 2, "mechanism": "interstitial", "path": "the easiest"}, "method": {"name": "a search for hops in the learned potential PET-OMat, which gave no path to be calculated in r²SCAN+U (U = 1.7 eV on Mn)", "program": "UPET 0.3.1 and ASE 3.30", "known_error": "For insulators' own interstitials we have compared only four barriers with measurements, and plain r²SCAN was 0.2 to 0.4 eV too low for F in three fluorites, and 0.06 for Ag in AgBr; none of those tests was on a magnet."}, "notes": ["Within one search, any second potential only recalculates the energies, with no atom moved, and its figures aren't given here.", "The values leave out spin–orbit coupling.", "The remaining notes are on the crystal's structure and ground state.", "A real form can lie above another if it is made at high pressure or temperature. DFT can also misrank two forms, as r²SCAN puts rutile above anatase, and hcp Co above bcc.", "In our tests on oxides, the gap in r²SCAN with a U missed measured ones by 0.5 eV on average, and was about as often too wide as too narrow.", "r²SCAN+U can choose the wrong magnetic order, or give one to a crystal that really has none."], "structure": {"cell": {"a": 5.525, "b": 7.615, "c": 5.613, "beta": 93.96}, "sites": [["Ca", "2e", 0.0205, 0.25, 0.56], ["Ca", "2e", 0.5081, 0.25, 0.0388], ["Mn", "2a", 0, 0, 0], ["Sb", "2d", 0.5, 0, 0.5], ["O", "2e", 0.6018, 0.25, 0.4625], ["O", "2e", 0.9194, 0.25, 0.9653], ["O", "4f", 0.1977, 0.0473, 0.2966], ["O", "4f", 0.32, 0.0497, 0.7787]], "relaxed_in": "r²SCAN+U (U = 1.7 eV on Mn)", "starting_structure": "a calculated one from the Materials Project"}, "values": {"barrier_eV": null}, "ground_state": {"method": "r²SCAN+U", "program": "dft", "energy_above_hull_meV_per_atom": 14, "magnetic_order": "antiferromagnetic"}, "notes_on_the_results": {"notes": ["No barrier is given, since in the learned potential PET-OMat the extra Ca takes a site of Mn and pushes that atom out, which would then move on in its place.", "The search ran in the learned potential PET-OMat, in a supercell of 80 atoms that repeats every 9.5 Å, with the crystal's lattice held. The interstitial and its saddles were then relaxed again in a cell of 320 atoms (15.2 Å), whose energies are given. The potential has no notion of charge.", "The interstitial can rest in several forms. The lowest turned up only along one of the paths, and is at (0.98, 0.02, 0.03), with 6 O at 2.11 to 2.37 Å and 1 Mn at 2.75 Å (1 atom of Mn has moved 2.5 Å). Form A, which is 0.42 eV higher, is at (0.90, 0.25, 0.24), with 4 O at 2.03 to 2.23 Å, 2 more O at 2.41 to 2.45 Å, 2 Mn at 2.75 Å and 2 Ca at 2.50 to 2.85 Å. Form B, which is 0.28 eV higher, is at (0.26, 0.25, 0.11), with 6 O at 2.14 to 2.44 Å, 2 Mn at 2.70 Å and 1 Ca at 2.46 Å.", "Energies are counted from the interstitial's lowest form. The interstitial's lowest hops are one from form B to form A, in which 2 atoms move together, by 2.36 and 1.44 Å, with its saddle at 1.02 eV; one from form B to form A, of 2.22 Å, at 1.30 eV in the smaller cell; one from form B to form A, in which 2 atoms move, but not in step, by 4.09 and 3.65 Å, at 1.59 eV (2.07 in the smaller cell); one from form B to form B, of 4.84 Å along ⟨221⟩, at 1.61 eV (2.07 in the smaller cell); one from form B to form B, of 5.61 Å along c, at 1.73 eV. A saddle that is given only for the smaller cell couldn't be followed into the larger. Of 36 candidate hops, 26 were followed to a saddle. The search dropped 2 of the 36 beforehand, for lying over about 5 eV halfway or for sliding to another resting place.", "As the potential relaxes them, without DFT, the hops that it followed to a saddle cross the crystal along a at 1.30 eV, which fails a check and may be far off. That figure doesn't count as a value. Halfway along, and roughly relaxed by the potential in the smaller cell, one hop whose saddle wasn't reached lies at 0.92 eV. The search broke down there, so that is no result. Its band had its highest image at 4.08 eV when given up, which is no result either. Every barrier, place, length and energy here, but the perfect crystal's, comes from structures that the learned potential relaxed and DFT didn't.", "The remaining notes are on the crystal's structure and ground state.", "Another structure of this formula, one from the Materials Project in space group P-1, lies 13 meV per atom below the crystal."]}, "run_times": {"this_property": ["The learned potential PET-OMat, relaxations and nudged elastic bands for an interstitial's hops, then single points of the smaller cell in MACE-MPA-0 (81 atoms, at least 26 paths, minima and saddles relaxed again with 321 atoms): 4.5 h on 16 vCPUs (Intel Xeon)."]}}